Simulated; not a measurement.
{"material": "amorphous Ti₅₄Nb₄₀Hf₆ oxide", "nominal_atomic_percent": {"Hf": 1.88, "Nb": 12.5, "O": 68.75, "Ti": 16.88}, "how_its_cells_were_made": "The learned potential PET-MAD-S 1.6 cooled 6 melts of about 99 atoms (starting temperature 3300 to 4100 K) at 72 to 89 K/ps, with its pressure corrected to DFT's, to 45% of their starting temperature, and then to 300 K in a few ps. VASP, in r²SCAN+rVV10 without spin, then relaxed each glass's atoms and volume at 0 K. Springs kept the hot anions from pairing. So fast a quench leaves more disorder than a real glass has, and the composition may really crystallise or unmix.", "cell": "Number 2 of 6. One cell's values scatter about the glass's.", "atoms_in_the_cell": {"Hf": 2, "Nb": 12, "O": 66, "Ti": 16}, "structure": {"method": "A learned potential's quench, last relaxed in r²SCAN+rVV10 by our DFT code.", "cubic_cell_side_angstrom": 10.681, "positions_angstrom": {"Hf": [[10.53, 8.86, 10.0], [5.44, 6.22, 0.1]], "Nb": [[0.17, 5.64, 10.05], [6.72, 4.79, 4.7], [1.6, 8.03, 3.87], [5.6, 10.05, 8.12], [8.37, 1.32, 8.61], [6.02, 8.05, 4.8], [3.81, 5.05, 3.41], [7.72, 4.45, 9.1], [7.11, 3.08, 1.39], [4.3, 1.2, 0.48], [9.22, 6.54, 5.09], [1.73, 4.96, 6.93]], "O": [[4.41, 8.54, 5.47], [8.7, 4.83, 4.78], [0.02, 0.81, 1.65], [6.73, 4.65, 0.32], [1.25, 10.13, 0.15], [8.49, 2.11, 2.14], [8.48, 8.6, 9.56], [6.61, 8.55, 7.64], [6.91, 6.39, 9.3], [5.49, 8.51, 3.05], [9.26, 7.94, 6.53], [7.05, 4.26, 2.87], [4.91, 3.62, 4.18], [8.39, 5.54, 7.67], [10.56, 3.33, 3.72], [8.7, 3.07, 8.07], [9.46, 0.47, 4.36], [8.28, 7.45, 3.5], [2.42, 1.55, 1.04], [9.62, 0.78, 7.05], [0.61, 4.67, 8.54], [3.52, 10.28, 1.39], [4.5, 5.26, 1.73], [5.83, 10.43, 0.83], [7.67, 2.45, 10.22], [2.48, 3.71, 2.72], [3.91, 7.69, 0.52], [6.43, 7.99, 0.62], [2.8, 6.73, 3.35], [5.22, 6.1, 4.34], [0.57, 3.0, 0.22], [7.2, 9.46, 5.15], [7.18, 6.61, 5.63], [4.07, 1.1, 4.38], [0.53, 9.3, 8.15], [1.37, 1.3, 3.61], [0.15, 5.97, 6.11], [2.05, 0.22, 6.23], [10.03, 7.2, 0.77], [0.57, 9.07, 2.53], [5.45, 2.2, 1.59], [1.33, 8.39, 5.62], [2.12, 6.77, 7.59], [3.11, 4.24, 7.89], [7.12, 0.82, 7.23], [2.66, 9.64, 3.63], [6.55, 3.62, 6.03], [4.14, 9.06, 8.82], [4.36, 2.36, 6.86], [10.63, 6.97, 3.68], [1.06, 2.86, 6.24], [9.2, 4.84, 10.35], [2.45, 4.64, 5.1], [5.92, 3.82, 8.63], [7.03, 10.62, 9.41], [1.65, 5.28, 0.53], [9.7, 0.42, 9.76], [10.12, 7.05, 8.76], [8.82, 9.49, 1.37], [1.45, 7.5, 10.04], [3.7, 3.13, 10.43], [4.89, 0.01, 6.55], [4.17, 6.11, 9.29], [1.35, 1.49, 8.74], [6.92, 1.42, 4.68], [4.64, 1.08, 9.31]], "Ti": [[9.58, 8.02, 2.29], [4.85, 8.95, 1.45], [0.42, 7.8, 7.18], [8.06, 7.32, 8.16], [2.2, 3.58, 0.83], [1.71, 10.67, 2.15], [10.0, 1.64, 3.11], [7.44, 9.47, 0.21], [0.6, 1.19, 10.43], [8.05, 0.37, 5.54], [0.79, 1.21, 7.07], [5.31, 2.14, 5.35], [1.49, 3.02, 4.32], [4.35, 3.02, 8.53], [3.49, 10.35, 5.29], [3.13, 7.55, 9.32]]}}, "density": {"method": "The volume that VASP's r²SCAN+rVV10 gave after the learned potential's quench.", "known_error": "It was 4% from the measured density (root mean square) in 45 oxide glasses and dense films.", "g_per_cm3": 4.49}, "thermal_conductivity": {"method": "Calculated by the harmonic theory of Allen and Feldman, in r²SCAN+rVV10 without spin, by our plane-wave PAW DFT code. That relaxed the cell's atoms again at its volume, to 0.003 eV/Å, and found its force constants by perturbation theory, at 500 eV and Γ. They were interpolated to 4×4×4 wavevectors, with the long-ranged forces of the Born charges. A mode's diffusivity sums its couplings to the others by the heat flux, and we gave that sum's delta function a Gaussian's standard deviation of 1.2 meV, which is four spacings of the lower half of the modes. The modes have Bose–Einstein statistics, and the structure is frozen at every temperature. Anharmonicity, the long free paths of sound waves, any electrons' heat and a film's interfaces are left out.", "known_error": "It usually reads low, and it failed its check on films. For about 55 bulk oxide glasses at room temperature, it gave a median 0.8 of the measured value, and 0.65 to 1.1 for eight in ten. About a quarter of those were measured as diffusivities, which we multiplied by our own heat capacities. For 19 oxide and nitride films the median was 0.8 too, but that range was 0.5 to 1.6, and it predicted the changes between one laboratory's films no better than assuming none. In–Zn and In–Ga–Zn oxides read 0.45 to 0.75, and no oxide of Hf or Zr could be checked. Other temperatures are nearly unchecked, and the cold values can be much lower still, as Si₃N₄'s was at 100 K.", "cautions": ["Some of these results are doubtful; see the notes after them."], "at_300_k_w_per_m_k": 0.995, "along_x_y_and_z_at_300_k_w_per_m_k": [0.985, 0.963, 1.04], "by_temperature_w_per_m_k": {"100 K": 0.497, "150 K": 0.687, "200 K": 0.824, "250 K": 0.923, "300 K": 0.995, "400 K": 1.09, "500 K": 1.14, "600 K": 1.17}, "notes_on_the_results": {"cautions": ["In this cell, some interpolated modes away from Γ are imaginary, and are left out.", "In this cell, halving or doubling the Gaussian changes the value at 300 K by 10%.", "In this cell, halving or doubling the Gaussian changes the value at 100 K by 20%."]}}, "dielectric_response": {"method": "Perturbation theory in r²SCAN+rVV10 by our DFT code, on a shifted 2×2×2 mesh, with the ions' part from the harmonic modes at Γ. One soft mode can dominate that part in a cell.", "known_error": "These weren't themselves checked against measurements. In 356 oxide cells both constants were a median 2% above those of a method in VASP, whose static constant erred by about 25% against measured oxides. That one was 1.6 to 1.8 times too high for five of nine films with much La or Zr, and only 0.4 to 0.6 of the four highest measured constants, those of Nb₂O₅, SrTa₂O₆, LaLuO₃ and a bismuth borate.", "electronic_dielectric_constant": 5.06, "static_dielectric_constant": 26.0, "mean_born_charges_e": {"Hf": 5.35, "Nb": 6.44, "O": -2.59, "Ti": 5.17}}, "run_times": ["r²SCAN+rVV10 relaxation, perturbation theory with a field and Allen–Feldman sums in our DFT code (96 atoms): 524 s on 16 vCPUs (AMD EPYC)."]}